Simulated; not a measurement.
{"step": "CuH* → Cu* + H*", "face": "θ-CuAl₂(001)", "about": "Part of a network of reactions for the thermal atomic layer deposition of CuAl2 on itself. The slab was cut from the crystal at rev-vdW-DF2's lattice (a = 6.044, c = 4.870 Å), and is 7.1 Å thick, with its lowest 55% of atoms held and Al outermost. In rev-vdW-DF2 it had the lowest surface energy of 29 endings of 9 low-index faces that aren't polar, each in its smallest cell, at chemical potentials midway between those of the film's equilibria with its two neighbouring solids. In rev-vdW-DF2's tests of this slab with Cl, CO and an adatom, a finer k-mesh than the energies' moved an energy of adsorption by up to 0.07 eV (5.8%), a wider cell (where the site was the same) by 0.02 eV (1.8%), and more held layers by 0.10 eV (8.0%), where the percentages are of those energies' mean size. The film is taken to be this form of the crystal, though it may grow in another, or be amorphous.", "method": "Plane-wave PAW DFT in our DFT code. rev-vdW-DF2 made the structures and vibrations, from starts that learned potentials proposed, and r²SCAN+rVV10, optB88-vdW and RPBE are single points on those structures. optB88-vdW is close kin to rev-vdW-DF2, so their agreement shows little, and RPBE has no dispersion, so it binds large fragments too weakly. A star marks what is adsorbed. Each fragment is alone in its cell on a clean face, where a film that grows is crowded and rough. Energies are electronic, with no zero-point energy unless they say so. The slab is Al64Cu24, with its lowest 48 atoms held, in a cell of 1.46 nm² by 22.5 Å, with a dipole correction. Its k-mesh is 3×3 for structures and 3×3 for energies, which are extrapolated from a Gaussian smearing of 0.2 eV. Each energy had a search for lower electronic states. rev-vdW-DF2's also tested for a magnet, and the other methods have spin only where it found one. Wavenumbers are with the slab held still, so by the reduced mass the stretch of a bond to one of its atoms is too low, by up to about half where that atom is much the lighter. Reactants and products are each at their lowest found, and apart, from runs that aren't among those timed here. Atoms count as bonded within 1.22 times the sum of their covalent radii plus 0.1 Å, and hollows of different stacking aren't told apart.", "search": "The learned potential PET-MAD began 18 scans and 40 guesses with the bonds half made, and refined the lowest, which it also tried at 24 other places. Another learned potential climbed from 32 copies of the lowest tops. DFT tried 4 of the lowest paths, and a lower one may exist. Moves between sites and conformers are taken to be faster than the step. One calculator jumped between all these structures, which is the likely cause of any warning on its trajectory's energy.", "known_errors": ["Against 15 barriers of small molecules on Ru, Rh, Ir and NiAl, derived from measurements (three are those of functionals that match molecular beams, one of them RPBE), the mean absolute error was 0.41 eV (46% of the mean size) in rev-vdW-DF2, 0.50 (55%) in r²SCAN+rVV10, 0.35 (39%) in optB88-vdW and 0.16 (18%) in RPBE. On average rev-vdW-DF2 put the 7 from the gas 0.56 eV (77%) too low, the 5 splittings on the surface 0.29 eV (31%) too low and the 3 recombinations 0.28 eV (22%) too high. In rev-vdW-DF2, 29 differences between them of over 0.2 eV (0.87 on average) were 58% off, and 86% had the right sign. So rev-vdW-DF2 missed our pass mark (0.2 eV and 25%, with differences under 50% off and 85% right in sign). RPBE met it. Trends between faces are barely tested. No measured case had a halogen, a precursor or a large ligand, or was on Mo or a silicide.", "In all 26 whole reactions that were checked against tabulated enthalpies (of metal halides, carbonyls and RuO₄), all four methods put the way from the gaseous precursor to the film too far uphill, by a mean 1.6 to 1.9 eV a molecule (47% to 57% of the mean size). Their spread doesn't show this error, and how it's shared among the steps is unknown.", "A random 162 steps were searched again on PET-MAD alone, about three times as hard and from another seed. In rev-vdW-DF2 its top was over 0.1 eV lower (about 14% of a typical barrier) in 24, and that much higher in 11. Only 10 of the lower ones were converged saddles that lead to the products, and those were at most 0.5 eV lower.", "As a test of the program alone, VASP made r²SCAN+rVV10 single points on the same structures for 1099 steps of smaller fragments without spin. Its barriers differed from our DFT code's by a mean 0.004 eV (0.6% of their mean size), and by at most 0.03."], "outcome": "The top is a saddle that was converged on DFT's forces, with a negative curvature along its mode. DFT relaxations from its two sides gave the structures before and after it. Those could stop at 0.05 eV/Å, so either may be a shelf and no true minimum.", "top_above_the_reactants_eV": {"rev-vdW-DF2": 0.37, "r²SCAN+rVV10": 0.17, "optB88-vdW": 0.34, "RPBE": 0.48, "range": "0.31 eV, 91% of their mean size (0.20 eV without RPBE)"}, "reaction_energy_eV": {"rev-vdW-DF2": 0.24, "r²SCAN+rVV10": 0.16, "optB88-vdW": 0.17, "RPBE": 0.32, "range": "0.16 eV, 72% of their mean size (0.08 eV without RPBE)", "signs": "agree"}, "rates": {"about": "By transition-state theory, at kT/h over the highest in free energy of the top and the two sides, with no tunnelling, diffusion or count of equivalent paths. Where two fragments meet, a constant is per site, and is to be multiplied by both coverages. The adsorbate's atoms vibrate harmonically on a rigid slab, with imaginary modes and those under 50 cm⁻¹ raised to that, which understates the entropy of what is loosely bound.", "°C": [200, 300, 400], "forward": {"rev-vdW-DF2_zero_point_change_to_the_top_eV": -0.04, "rev-vdW-DF2_prefactor_over_the_top_at_300_°C_per_s": "1.0e+13", "log10_rate_constant_per_s": {"rev-vdW-DF2": [9.4, 10.1, 10.5], "r²SCAN+rVV10": [11.4, 11.8, 12.1], "optB88-vdW": [9.7, 10.4, 10.8], "RPBE": [8.3, 9.1, 9.8], "range": [3.1, 2.7, 2.3], "range_without_RPBE": [2.0, 1.7, 1.6]}}, "backward": {"rev-vdW-DF2_zero_point_change_to_the_top_eV": -0.03, "rev-vdW-DF2_prefactor_over_the_top_at_300_°C_per_s": "8.9e+12", "log10_rate_constant_per_s": {"rev-vdW-DF2": [11.8, 12.1, 12.2], "r²SCAN+rVV10": [13.0, 13.1, 13.1], "optB88-vdW": [11.4, 11.7, 11.9], "RPBE": [11.6, 11.8, 12.0], "range": [1.6, 1.4, 1.2], "range_without_RPBE": [1.6, 1.4, 1.2]}}}, "in_rev-vdW-DF2": {"apart": {"CuH*": "Cu to 4 Al and 1 Cu; H to 1 Al", "Cu*": "Cu to 4 Al and 2 Cu", "H*": "H to 1 Al"}, "along_the_path": {"before": {"eV_against_the_top_on_the_structures_mesh": -0.17, "parting_Cu1–H2_Å": 1.67, "bonded": "Cu to 4 Al and 2 Cu; H to 1 Al"}, "top": {"eV_against_the_top_on_the_structures_mesh": 0.0, "parting_Cu1–H2_Å": 2.33, "bonded": "Cu to 4 Al and 2 Cu; H to 1 Al"}, "after": {"eV_against_the_top_on_the_structures_mesh": -0.34, "parting_Cu1–H2_Å": 3.48, "bonded": "Cu to 6 Al and 2 Cu; H to 1 Al"}}, "at_the_top": {"bonds_to_the_slab_Å": {"Cu1–Al(s)": [2.38, 2.43, 2.45, 2.46], "Cu1–Cu(s)": [2.58, 2.61], "H2–Al(s)": [1.63]}, "bader_charge_e": -1.56, "bader_charges_e": {"Cu1": -0.91, "H2": -0.65}, "work_function_eV": {"clean": 4.06, "with_it": 4.16}, "d_band_centre_of_the_bonded_atoms_when_clean_eV": -3.8, "largest_move_of_a_slab_atom_Å": 1.04, "wavenumbers_cm-1": "423i 98 162 185 428 1665", "structure_Å": "Cu1 0.00 0.00 -0.03; H2 -0.30 -1.41 1.80; Al(s) -0.36 0.39 -2.41; Cu(s) -2.35 -0.59 -0.92; Cu(s) 0.58 2.39 -0.90; Al(s) -1.75 1.73 0.01; Al(s) -0.88 -2.22 0.51; Al(s) 2.18 0.81 0.50"}}, "doubts": ["Some of these results are doubtful; see the notes after them."], "notes_on_the_results": {"doubts": ["Cu* moves distant atoms of the slab by up to 0.63 Å, so its energy may include a change of the face itself.", "The top moves an atom of the slab by 1.04 Å, so it doesn't simply lie on the face as that was cut.", "The minimum just after the top lies 0.21 eV below the products apart, so the way back from there is that much higher."]}, "run_times": ["a search for a fragment's poses with the learned potential PET-MAD (90 atoms): 140 s on 16 vCPUs (AMD EPYC).", "a search for a step's saddles with the learned potential PET-MAD (90 atoms): 944 s on 16 vCPUs (AMD EPYC).", "rev-vdW-DF2 search for a saddle and its ends in our DFT code, with the learned potential PET-MAD choosing the steps, 2 runs (90 atoms): 777 to 999 s each on 16 vCPUs (AMD EPYC).", "rev-vdW-DF2 relaxation of a slab in our DFT code (88 atoms): 45 s on 16 vCPUs (AMD EPYC).", "rev-vdW-DF2 single point on a slab in our DFT code, with a search for lower electronic states, 3 runs (88 to 90 atoms): 23 to 237 s each on 16 vCPUs (AMD EPYC).", "r²SCAN+rVV10 single point on a slab in our DFT code, with a search for lower electronic states, 2 runs (88 to 90 atoms): 96 to 195 s each on 16 vCPUs (AMD EPYC).", "optB88-vdW single point on a slab in our DFT code, with a search for lower electronic states, 2 runs (88 to 90 atoms): 29 to 34 s each on 16 vCPUs (AMD EPYC).", "RPBE single point on a slab in our DFT code, with a search for lower electronic states, 2 runs (88 to 90 atoms): 28 to 36 s each on 16 vCPUs (AMD EPYC).", "searches for saddles and their ends with a learned potential, and not DFT (90 atoms): 18 s on one shared H100.", "rev-vdW-DF2 force constants of an adsorbate by finite differences in our DFT code (90 atoms): 270 s on 16 vCPUs (AMD EPYC)."]}